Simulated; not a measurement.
{"formula": "PdSb2", "space_group": "Pa-3", "property": "electron–phonon coupling and superconductivity", "method": {"name": "Harmonic phonons and their coupling to the electrons by linear response in r²SCAN, without spin–orbit coupling, and then the isotropic Eliashberg equations, with an assumed μ* of 0.13, the conventional value (arXiv:cond-mat/9604124), which we take at the phonons' root mean square energy", "program": "dft", "known_error": "In our tests on 39 superconductors it gave 0.3 to 5.5 times the measured transition temperature, and typically 1.3 times, on 20 its λ was typically 1.5 times the value inferred from experiment, and a few metals that hardly superconduct, or don't, got transitions of up to 12 K."}, "notes": ["The mesh of phonons stands for a supercell 11 Å wide. The electrons' smearing of 0.4 eV, with which the phonons were calculated, can hide a weak charge-density wave. For the sums over the Fermi surface, the phonons and their coupling were interpolated onto a much denser mesh.", "A transition temperature of zero means that none was found down to 0.1 K."], "caution": "Some of these results are doubtful; see the notes after them.", "structure": {"cell": {"a": 6.525}, "sites": [["Pd", "4a", 0, 0, 0], ["Sb", "8c", 0.3741, 0.3741, 0.3741]], "relaxed_in": "r²SCAN", "starting_structure": "a measured one from the Crystallography Open Database"}, "values": {"electron_phonon_coupling_lambda": 0.29, "lambda_by_the_element_that_moves": {"Pd": 0.08, "Sb": 0.21}, "three_lowest_branches_share_of_lambda_percent": 23, "most_strongly_coupled_share_of_the_zone_that_gives_half_of_lambda_percent": 35, "superconducting_temperature_K": 0.0, "superconducting_temperature_at_other_mu_star_K": {"0.10": 0, "0.16": 0}, "superconducting_temperature_anisotropic_K": 0.0, "sommerfeld_coefficient_with_phonon_enhancement_mJ_per_K2_per_mol_of_formula_units": 2.7, "states_of_both_spins_at_fermi_level_per_eV_per_atom": 0.29, "plasma_energy_eV": 2.9, "root_mean_square_fermi_speed_1e6_m_per_s": 0.51, "coupling_weighted_logarithmic_mean_phonon_energy_meV": 11, "coupling_weighted_root_mean_square_phonon_energy_meV": 14, "lambda_times_mean_square_phonon_energy_meV2": 61, "phonon_energy_below_which_half_of_lambda_lies_meV": 13, "highest_phonon_energy_meV": 24}, "measured": ["The measured resistivity is about 75.9 μΩ cm, at 300 K, by four-probe measurement, on a single crystal (Chapai et al., arXiv:1904.08014, 2019).", "A measured resistivity includes scattering by defects, and in a magnet by spins.", "Measured: superconducting temperature 1.25 K."], "ground_state": {"method": "r²SCAN", "program": "dft", "energy_above_hull_meV_per_atom": 0, "magnetic_order": "none"}, "notes_on_the_results": {"notes": ["With an eighth of the points on the mesh for the Fermi surface, λ comes out 2% lower. The full mesh's density of states is within 3% of the converged one. The phonons' own mesh wasn't refined. At q = (0.5, 0, 0) and q = (0.5, 0.5, 0.5) in the reciprocal axes of the cell that is given, where a distortion would double the primitive cell, the phonons are merely interpolated, so an instability there could be missed."]}, "run_times": {"this_property": ["r²SCAN single point, 2 runs (12 atoms): 10 s (32 k-points) and 23 s (432 k-points) on 4 vCPUs (Intel Xeon).", "r²SCAN relaxation (12 atoms, 128 k-points, 2 steps): 16 s on 4 vCPUs (Intel Xeon).", "r²SCAN DFPT electron–phonon coupling with its ground state, Boltzmann resistivity and Eliashberg equations (12 atoms, 108 k-points, 4-point q-mesh, 2,048-point fine k- and q-mesh): 27 min on 60 vCPUs (Intel Xeon).", "Together these used 27 vCPU-hours."]}}